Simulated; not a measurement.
{"formula": "Ca3Pt8Cu", "space_group": "R3m", "property": "Bader charges", "method": {"name": "r²SCAN, with Bader's analysis of the density", "program": "our DFT code", "known_error": "In our tests on over 100 crystals, our DFT code's and VASP's mean charges of an element differed by 0.01 e in the median, and by about 0.3 e at most, in perchlorates, where our DFT code's match a calculation with all the electrons."}, "notes": ["Sites are numbered by element in the order of the structure's list, and are given only where an element's atoms differ by 0.05 e or more.", "A Bader charge is not an oxidation state: in a salt it's usually smaller, and in an alloy it also counts how the atoms share the space.", "Our own script averages the atoms' charges, and gives any maximum of the density on a bond between two like atoms of a non-metal or metalloid to those atoms.", "Electrons between the atoms, as in an electride, count as an atom's unless the density has a maximum there.", "The values leave out spin–orbit coupling."], "structure": {"cell": {"a": 5.36, "c": 26.225}, "sites": [["Ca", "3a", 0, 0, 0], ["Ca", "3a", 0, 0, 0.1295], ["Ca", "3a", 0, 0, 0.5143], ["Pt", "3a", 0, 0, 0.3163], ["Pt", "3a", 0, 0, 0.8171], ["Pt", "9b", 0.167, 0.833, 0.3995], ["Pt", "9b", 0.1665, 0.8335, 0.9011], ["Cu", "3a", 0, 0, 0.6461]], "relaxed_in": "r²SCAN", "starting_structure": "a calculated one from the Alexandria database"}, "values": {"mean_charges_e": {"Ca": 1.43, "Pt": -0.58, "Cu": 0.3}, "charges_of_unlike_sites_e": {"Pt1": -0.47, "Pt2": -0.66, "Pt3": -0.59, "Pt4": -0.57}, "mean_basin_volumes_Å3": {"Ca": 12.5, "Pt": 20.6, "Cu": 15.0}}, "ground_state": {"method": "r²SCAN", "program": "our DFT code", "energy_above_hull_meV_per_atom": 48, "magnetic_order": "none"}, "run_times": {"this_property": ["Our DFT code, r²SCAN single point with Bader charges (12 atoms, 500 k-points): 56 s on 4 vCPUs (AMD EPYC)."]}}